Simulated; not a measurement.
{"formula": "LaB3O6", "space_group": "P2_1/c", "property": "band gap under pressure", "method": {"name": "r²SCAN, from cells of slightly less and more volume with the shape and atoms relaxed, at 0 K", "program": "dft", "known_error": "In our tests of r²SCAN on nine mostly stiff crystals without moments, the gap's dE/d ln V was on average 1.0 eV from the measured one and its dE/dP 7 meV per GPa, though a soft crystal's error per GPa can be many times that."}, "notes": ["The remaining notes are on the crystal's structure and ground state.", "The measured crystal that matches it was made under high pressure, and may be only metastable at normal pressure.", "The gap in r²SCAN is typically 20 to 30% too narrow, by our tests."], "values": {"gap_slope_with_pressure_meV_per_GPa": 42.6, "gap_slope_with_log_volume_eV": -7.81, "least_direct_gap_slope_with_log_volume_eV": -7.81, "hydrostatic_bulk_modulus_GPa": 183}, "structure": {"cell": {"a": 4.242, "b": 11.734, "c": 7.313, "beta": 91.14}, "sites": [["La", "4e", 0.2194, 0.1241, 0.3815], ["B", "4e", 0.1956, 0.0937, 0.874], ["B", "4e", 0.3112, 0.6218, 0.4274], ["B", "4e", 0.3233, 0.666, 0.7887], ["O", "4e", 0.153, 0.6275, 0.6104], ["O", "4e", 0.2066, 0.524, 0.3191], ["O", "4e", 0.2206, 0.7159, 0.3079], ["O", "4e", 0.2501, 0.5904, 0.9367], ["O", "4e", 0.3329, 0.1679, 0.7367], ["O", "4e", 0.3494, 0.1206, 0.0463]], "relaxed_in": "r²SCAN", "starting_structure": "a measured one from the Crystallography Open Database"}, "ground_state": {"method": "r²SCAN", "program": "dft", "energy_above_hull_meV_per_atom": 2, "band_gap_eV": 5.03, "magnetic_order": "none"}, "notes_on_the_results": {"notes": ["With 2% less and more volume (steps of 0.02 in ln V), and the shape and atoms relaxed, the pressure changes by +3.82 and −3.51 GPa, which is a bulk modulus of 183 GPa. Each 1% of volume changes a by 0.34%, b by 0.31% and c by 0.35%, and the angles too.", "The r²SCAN gap changes by +158 meV when squeezed and by −154 meV when stretched, so dE/d ln V is −7.81 eV and dE/dP is 42.6 meV per GPa.", "The gap stays direct, so the least direct gap has nearly the same slope."]}, "run_times": {"this_property": ["r²SCAN relaxation in a fixed cell, 7 runs (40 atoms, 120 k-points): from 26 s (2 steps) to 67 s (5 steps) on 16 vCPUs (AMD EPYC), summing to 5.3 min.", "r²SCAN single point with band energies, 3 runs (40 atoms, 24 k-points, bands at 34 k-points): 12 to 16 s each on 16 vCPUs (AMD EPYC), summing to 43 s.", "Together these used 96 vCPU-minutes."]}}